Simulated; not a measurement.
{"formula": "CaMn2ZrO6", "space_group": "R3", "property": "relaxed structure and formation energy", "method": {"name": "r²SCAN+U (U = 1.7 eV on Mn)", "program": "dft", "known_error": "On oxides and halides with a U in our tests, it missed measured formation enthalpies by 0.03 eV per atom and volumes by 1% on average. Its competing phases and elements may have used one too. Put on one zero, their energies agreed within 0.13 meV per atom in nine of ten, but about one magnetic run in fifty ended in another state."}, "notes": ["A learned potential took the relaxation's first steps, and DFT finished it. No distortion of lower symmetry was looked for, except any that an order of spins or orbitals brings, so the crystal may be unstable against one.", "The hull is built from a list of measured and predicted phases of these elements, in the same method. Most of those were relaxed by a learned potential and then loosely by DFT, which in a few left the potential's cell as it was.", "The energies of the metals with a U, and of O₂, F₂ and Cl₂, each have a shift that is fitted to measured formation enthalpies.", "A label such as Mn1 counts that element's sites, in the structure's order.", "Our list of phases has no other structure of this formula, so none was compared.", "In our tests on oxides, the gap in r²SCAN with a U missed measured ones by 0.5 eV on average, and was about as often too wide as too narrow.", "r²SCAN+U can choose the wrong magnetic order, or give one to a crystal that really has none."], "values": {"formation_energy_eV_per_atom": -2.807, "energy_above_hull_meV_per_atom": 74, "band_gap_eV": 0.72, "gap_is_direct": false, "least_direct_gap_eV": 1.02, "density_g_per_cm3": 4.82, "volume_Å3_per_atom": 11.61, "magnetic_order": "ferromagnetic", "kind_of_order_is_decided_in_this_method": true, "net_moment_μB_per_formula_unit": 8.0, "dimensions_of_bonding": 3, "is_polar": true, "nearest_neighbours_Å": {"Mn–O": 1.91, "Zr–O": 2.07, "Ca–O": 2.3}, "neighbours": {"Ca": "6 O (3 at 2.30 and 3 at 2.45 Å) [CaO₆ octahedron, angles 68 to 112°; 3 more O at 3.19 Å]", "Mn1": "6 O (3 at 1.91 and 3 at 1.99 Å) [MnO₆ octahedron, angles 83 to 96°]", "Mn2": "6 O (3 at 2.08 and 3 at 2.19 Å) [MnO₆ octahedron, angles 77 to 98°]", "Zr": "6 O (3 at 2.07 and 3 at 2.16 Å)", "O1": "2 Mn at 1.99 and 2.08 Å, 1 Zr at 2.07 Å and 1 Ca at 2.45 Å", "O2": "2 Mn at 1.91 and 2.19 Å, 1 Zr at 2.16 Å and 1 Ca at 2.30 Å"}, "shortest_distances_of_other_pairs_Å": {"Mn–Zr": 3.01, "Ca–Mn": 3.09, "Ca–Zr": 3.74, "Mn–Mn": 3.79}, "lowest_mixture_of_other_formulas": [{"formula": "CaMn2O4", "space_group": "Pbcm", "share_of_atoms": 0.7, "formation_energy_eV_per_atom": -2.469}, {"formula": "ZrO2", "space_group": "P2_1/c", "share_of_atoms": 0.3, "formation_energy_eV_per_atom": -3.841, "structure_is_from": "the Materials Project"}], "energy_above_that_mixture_meV_per_atom": 74}, "structure": {"cell": {"a": 5.314, "c": 14.244}, "sites": [["Ca", "3a", 0, 0, 0], ["Mn", "3a", 0, 0, 0.2171], ["Mn", "3a", 0, 0, 0.7273], ["Zr", "3a", 0, 0, 0.516], ["O", "9b", 0.0452, 0.3625, 0.7988], ["O", "9b", 0.0833, 0.7438, 0.287]], "relaxed_in": "r²SCAN+U (U = 1.7 eV on Mn)", "before_relaxation": {"source": "a calculated one from the Alexandria database", "space_group": "R3", "cell": {"a": 5.386, "c": 14.439}, "sites": [["Ca", "3a", 0, 0, 0], ["Mn", "3a", 0, 0, 0.2165], ["Mn", "3a", 0, 0, 0.7259], ["Zr", "3a", 0, 0, 0.5151], ["O", "9b", 0.0436, 0.3619, 0.7975], ["O", "9b", 0.0826, 0.7398, 0.2865]]}}, "notes_on_the_results": {"notes": ["Through its 6 O, Ca shares a face with 1 Mn, edges with 3 Mn, and corners with 3 Mn and 6 Zr. Through its 6 O, Mn1 shares a face with 1 Ca, edges with 3 Zr, and corners with 3 Ca and 6 Mn (Mn–O–Mn 137 to 151°). Through its 6 O, Mn2 shares a face with 1 Zr, edges with 3 Ca, and corners with 6 Mn (Mn–O–Mn 137 to 151°) and 3 Zr. Through its 6 O, Zr shares a face with 1 Mn, edges with 3 Mn, and corners with 6 Ca and 3 Mn.", "The formation energy is relative to fcc Ca, Mn's fitted energy, ω-Zr (not its usual form) and O₂'s fitted energy.", "Occupations of the d shells' natural orbitals, out of 1 for each spin, with U = 1.7 eV on Mn: Mn1, majority 0.99 × 3, 0.58 × 2 and minority 0.26 × 2, 0.11 × 2, 0.10; Mn2, majority 0.99 × 3, 0.93 × 2 and minority 0.11 × 2, 0.04 × 3.", "The band gap is indirect, from the zone-boundary point k = (0.5, 0, 0.5) to the zone-boundary point k = (0, 0.5, 1). Both edges of the gap belong to the majority spin. The least direct gap within one spin lies at a point near k = (0.52, −0.07, 0.38). Here k is in the reciprocal axes of the conventional cell."]}, "run_times": {"relaxation_and_ground_state": ["The learned potential PET-OMat, first guess at the structure, which DFT may not use (10 atoms): 10 s on 4 vCPUs (AMD EPYC).", "r²SCAN+U single point, 5 runs (10 atoms, spin-polarised): from 14 s (196 k-points, light settings) to 36 s (7×7×7 k-mesh) on 4 vCPUs (AMD EPYC), summing to 99 s.", "r²SCAN+U single point, 8 runs (spin-polarised): from 12 s (20 atoms, 98 k-points, light settings) to 38 s (20 atoms, 168 k-points) on 16 vCPUs (AMD EPYC), summing to 3.0 min.", "r²SCAN+U relaxation, 4 runs (spin-polarised): from 14 s (10 atoms, 98 k-points, 9 steps) to 33 s (20 atoms, 48 k-points, 8 steps) on 16 vCPUs (AMD EPYC), summing to 84 s.", "r²SCAN+U single point with band energies, 3 runs (10 atoms, 7×7×7 k-mesh, spin-polarised): from 7 s (bands at 15 k-points) to 24 s (bands at 175 k-points) on 16 vCPUs (AMD EPYC), summing to 47 s.", "Together these used 90 vCPU-minutes."]}}